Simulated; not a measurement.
{"formula": "SiO2", "space_group": "Cc", "property": "Seebeck coefficient against doping and temperature", "of": {"carriers": "electrons"}, "method": {"name": "Boltzmann equation at a constant relaxation time, on r²SCAN's bands with spin–orbit coupling", "program": "The DFT code and BoltzTraP2 26.3.1", "known_error": "In our only tests with gaps over 1 eV in r²SCAN, on three oxides and TiCoSb, whose gaps reach 2.2 eV, it fell short of all 14 measured coefficients, typically by a third. Our checks add no k-points between the lines that a note describes, so a value can occasionally be off by several times what they show, above all where many bands cross near an edge, as in a supercell."}, "notes": ["Each mass is that of one parabolic band with as many electrons and the same conductivity or Seebeck coefficient.", "The values without an axis are for grains of all orientations side by side. In so low a symmetry the axes are the conductivity's principal ones, which are found anew at each doping and temperature.", "While one sign of carrier conducts, the coefficient depends on how the relaxation time changes with energy, and not on its length. The second set of values has scattering in proportion to the density of states, which in doped crystals missed measurements by more, nearly always falling short, and sometimes had the wrong sign.", "The highest power factor is sought among the dopings of 10¹⁷ to 10²¹ per cm³ that give the coefficient the carriers' own sign, and leave the Fermi level within 0.5 eV of the gap.", "Doping only moves the Fermi level in the static crystal's bands, which is crude at 10²¹ per cm³. Phonon drag and polarons are left out, and whether the crystal can be so doped or so heated isn't calculated.", "The remaining notes are on the crystal's structure and ground state.", "The gap in r²SCAN is typically 20 to 30% too narrow, by our tests."], "caution": "Some of these results are doubtful; see the notes after them.", "values": {"net_doping_per_cm3": [1e+18, 1e+19, 1e+20, 1e+21], "seebeck_coefficient_microvolt_per_K": {"300 K": [-418, -226, -75, null], "600 K": [-508, -312, -134, null], "900 K": [-561, -364, -177, null]}, "seebeck_coefficient_with_scattering_by_density_of_states_microvolt_per_K": {"300 K": [-374, -185, -51, null], "600 K": [-462, -267, -99, null], "900 K": [-514, -317, -136, null]}, "seebeck_coefficient_by_axis_microvolt_per_K": {"best conducting": {"300 K": [-418, -226, -75, null], "600 K": [-508, -312, -134, null], "900 K": [-561, -364, -177, null]}, "second": {"300 K": [-418, -226, -75, null], "600 K": [-508, -312, -134, null], "900 K": [-561, -364, -177, null]}, "third": {"300 K": [-418, -226, -75, null], "600 K": [-508, -312, -134, null], "900 K": [-561, -364, -177, null]}}, "conductivity_over_relaxation_time_1e18_per_ohm_m_s": {"300 K": [0.05, 0.5, 4.9, null], "600 K": [0.049, 0.49, 4.8, null], "900 K": [0.049, 0.48, 4.8, null]}, "conductivity_over_relaxation_time_by_axis_1e18_per_ohm_m_s": {"best conducting": {"300 K": [0.05, 0.5, 4.9, null], "600 K": [0.05, 0.49, 4.9, null], "900 K": [0.049, 0.49, 4.8, null]}, "second": {"300 K": [0.05, 0.5, 4.9, null], "600 K": [0.049, 0.49, 4.9, null], "900 K": [0.049, 0.49, 4.8, null]}, "third": {"300 K": [0.05, 0.5, 4.9, null], "600 K": [0.049, 0.49, 4.8, null], "900 K": [0.048, 0.48, 4.8, null]}}, "fermi_level_above_the_conduction_band_bottom_eV": {"300 K": [-0.06, 0.01, 0.14, null], "600 K": [-0.17, -0.05, 0.12, null], "900 K": [-0.31, -0.13, 0.09, null]}, "conductivity_mass_in_electron_masses": {"300 K": [0.56, 0.56, 0.57, null], "600 K": [0.57, 0.57, 0.58, null], "900 K": [0.58, 0.58, 0.59, null]}, "seebeck_mass_in_electron_masses": {"300 K": [0.55, 0.56, 0.56, null], "600 K": [0.56, 0.56, 0.56, null], "900 K": [0.56, 0.56, 0.56, null]}, "highest_power_factor_over_relaxation_time_1e10_W_per_m_K2_s": {"300 K": 3.1, "600 K": 8.7, "900 K": 16}, "doping_at_that_power_factor_per_cm3": {"300 K": 4e+19, "600 K": 1e+20, "900 K": 2e+20}, "seebeck_coefficient_at_that_power_factor_microvolt_per_K": {"300 K": -133, "600 K": -132, "900 K": -132}, "gap_of_these_bands_eV": 6.34}, "structure": {"cell": {"a": 5.053, "b": 8.613, "c": 8.282, "beta": 91.94}, "sites": [["Si", "4a", 0, 0.1262, 0], ["Si", "4a", 0.0026, 0.2096, 0.6257], ["O", "4a", 0.2995, 0.1562, 0.0661], ["O", "4a", 0.301, 0.2705, 0.6041], ["O", "4a", 0.4402, 0.4433, 0.0183], ["O", "4a", 0.4624, 0.328, 0.313]], "relaxed_in": "r²SCAN", "starting_structure": "a calculated one from the Materials Project"}, "ground_state": {"method": "r²SCAN", "program": "dft", "energy_above_hull_meV_per_atom": 8, "magnetic_order": "none"}, "notes_on_the_results": {"notes": ["The bands have a gap of 6.34 eV, against a gap of 6.35 eV without spin–orbit coupling.", "Within 0.3 eV of their bottom, the conduction bands have minima at Γ (one valley).", "The sums count the calculated bands' states within 1.2 eV of the band edges, with BoltzTraP2's limit on the Fermi function's argument (fd._FD_XMAX) set to 60. For the second set, our script finds the mean squared velocity at each energy in bins of 0.005 meV, on up to eight randomly shifted k-meshes.", "BoltzTraP2 interpolated the bands from 1,121 k-points that symmetry leaves distinct, and misses further points near the edges by about 1 meV. The crystal's lattice planes lie up to 8.3 Å apart, so each k-point near a band edge was put on a line of 16 across the zone, at right angles to those planes. As a check, the sums were repeated with lines of half as many, and with a Fourier series that is smoother from one line to the next, each time with other random shifts. That changes the given tables of Seebeck coefficients and conductivities by 5% or less, with a coefficient's size taken as at least 86 μV/K and at most 500.", "A null Seebeck coefficient at one doping is where the Fermi level would lie over 0.5 eV beyond the gap, which wasn't calculated.", "The remaining notes are on the crystal's structure and ground state.", "The crystal lies 8 meV per atom above another structure of this formula, a measured one (COD 9005017) in space group P3_221."]}, "run_times": {"this_property": ["r²SCAN+SOC single point with band energies, 7 runs (12 atoms, 48 k-points): from 14 s (bands at 25 k-points) to 2.2 min (bands at 205 k-points) on 16 vCPUs, summing to 7.1 min.", "BoltzTraP2, band interpolation and Boltzmann transport, 3 runs (12 atoms, 16 bands): from 37 s (621 irreducible k-points) to 65 s (1,121 irreducible k-points) on 4 vCPUs (AMD EPYC), summing to 2.5 min.", "BoltzTraP2, band interpolation and search for valleys (12 atoms, 16 bands, 304 irreducible k-points): 4 s on 4 vCPUs (AMD EPYC).", "Together these used 2.1 vCPU-hours."]}}